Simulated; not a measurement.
{"material": "amorphous Ta₆₇Ge₃₃ oxide", "nominal_atomic_percent": {"Ge": 9.9, "O": 70.01, "Ta": 20.09}, "how_its_cells_were_made": "The learned potential PET-MAD-S 1.6 cooled 6 melts of about 100 atoms (starting temperature 4100 to 4400 K) at 91 to 97 K/ps, with its pressure corrected to DFT's, to 45% of their starting temperature, and then to 300 K in a few ps. VASP, in r²SCAN+rVV10 without spin, then relaxed each glass's atoms and volume at 0 K. Springs kept the hot anions from pairing. So fast a quench leaves more disorder than a real glass has, and the composition may really crystallise or unmix.", "cell": "Number 4 of 6. One cell's values scatter about the glass's.", "atoms_in_the_cell": {"Ge": 10, "O": 70, "Ta": 20}, "structure": {"method": "A learned potential's quench, last relaxed in r²SCAN+rVV10 by our DFT code.", "cubic_cell_side_angstrom": 11.344, "positions_angstrom": {"Ge": [[7.97, 9.61, 9.33], [9.9, 4.18, 4.61], [9.74, 9.88, 0.4], [11.2, 3.15, 11.32], [10.33, 0.56, 9.38], [0.68, 1.86, 6.98], [11.13, 1.12, 4.19], [2.48, 5.5, 2.86], [3.15, 9.87, 4.77], [7.08, 2.87, 5.44]], "O": [[4.55, 7.79, 0.04], [4.48, 9.01, 3.94], [0.75, 0.79, 5.6], [4.12, 8.18, 7.72], [1.81, 7.39, 11.21], [5.16, 5.31, 0.37], [2.55, 9.06, 2.11], [6.98, 1.34, 4.62], [1.28, 6.65, 6.56], [2.03, 8.54, 5.01], [6.54, 0.69, 11.33], [8.37, 1.27, 1.99], [3.78, 10.84, 8.88], [3.1, 0.81, 1.6], [4.84, 2.61, 1.48], [10.72, 8.3, 4.34], [10.5, 8.73, 10.44], [9.79, 3.92, 6.49], [9.53, 3.2, 0.58], [4.69, 10.14, 0.93], [2.6, 3.81, 2.65], [8.12, 3.88, 4.48], [6.4, 10.1, 8.72], [0.53, 10.88, 9.36], [9.19, 10.69, 8.65], [6.08, 9.3, 6.1], [2.19, 10.48, 11.13], [7.8, 4.76, 8.44], [6.05, 0.11, 2.72], [9.75, 0.27, 11.16], [0.99, 3.55, 6.78], [3.81, 6.15, 9.4], [11.3, 4.86, 0.39], [3.15, 1.82, 10.59], [0.14, 1.99, 10.03], [5.75, 6.68, 5.3], [8.09, 9.52, 11.08], [10.31, 4.4, 8.88], [7.61, 2.41, 7.03], [6.99, 3.19, 0.29], [8.02, 7.29, 4.22], [7.97, 7.9, 8.78], [0.98, 6.42, 2.97], [1.4, 5.51, 8.67], [2.88, 5.78, 4.53], [5.52, 3.6, 5.71], [10.0, 4.89, 2.98], [3.48, 6.56, 1.92], [5.22, 4.79, 3.29], [7.74, 9.69, 4.07], [7.73, 5.17, 1.67], [8.72, 1.96, 9.6], [0.28, 0.39, 2.7], [0.19, 9.77, 0.99], [2.72, 4.44, 0.07], [3.77, 10.6, 6.21], [10.42, 1.59, 7.77], [9.08, 6.1, 10.79], [2.0, 1.34, 7.96], [9.54, 0.42, 4.46], [10.98, 5.56, 5.26], [10.17, 6.65, 7.72], [9.65, 7.3, 1.8], [9.1, 9.98, 2.11], [1.0, 2.37, 1.08], [3.78, 5.59, 6.83], [10.97, 2.84, 4.17], [6.1, 8.03, 2.52], [1.71, 8.34, 8.78], [2.42, 11.01, 3.73]], "Ta": [[7.95, 0.21, 3.48], [8.94, 3.2, 8.1], [4.66, 5.21, 5.21], [9.61, 5.41, 1.25], [6.03, 4.36, 1.59], [2.37, 0.46, 9.57], [4.41, 8.47, 1.77], [3.37, 6.26, 11.18], [1.73, 10.74, 1.89], [8.84, 6.26, 8.98], [6.32, 8.33, 4.5], [2.83, 2.79, 1.0], [2.7, 6.75, 7.98], [1.01, 8.97, 10.41], [4.89, 9.81, 7.59], [5.15, 0.58, 1.24], [9.18, 8.36, 3.26], [0.06, 5.15, 7.32], [0.83, 7.13, 4.72], [8.15, 1.8, 0.14]]}}, "density": {"method": "The volume that VASP's r²SCAN+rVV10 gave after the learned potential's quench.", "known_error": "It was 4% from the measured density (root mean square) in 45 oxide glasses and dense films.", "g_per_cm3": 6.22}, "thermal_conductivity": {"method": "Calculated by the harmonic theory of Allen and Feldman, in r²SCAN+rVV10 without spin, by our plane-wave PAW DFT code. That relaxed the cell's atoms again at its volume, to 0.003 eV/Å, and found its force constants by perturbation theory, at 500 eV and Γ. They were interpolated to 4×4×4 wavevectors, with the long-ranged forces of the Born charges. A mode's diffusivity sums its couplings to the others by the heat flux, and we gave that sum's delta function a Gaussian's standard deviation of 1.1 meV, which is four spacings of the lower half of the modes. The modes have Bose–Einstein statistics, and the structure is frozen at every temperature. Anharmonicity, the long free paths of sound waves, any electrons' heat and a film's interfaces are left out.", "known_error": "It usually reads low, and it failed its check on films. For about 55 bulk oxide glasses at room temperature, it gave a median 0.8 of the measured value, and 0.65 to 1.1 for eight in ten. About a quarter of those were measured as diffusivities, which we multiplied by our own heat capacities. For 19 oxide and nitride films the median was 0.8 too, but that range was 0.5 to 1.6, and it predicted the changes between one laboratory's films no better than assuming none. In–Zn and In–Ga–Zn oxides read 0.45 to 0.75, and no oxide of Hf or Zr could be checked. Other temperatures are nearly unchecked, and the cold values can be much lower still, as Si₃N₄'s was at 100 K.", "at_300_k_w_per_m_k": 0.583, "along_x_y_and_z_at_300_k_w_per_m_k": [0.587, 0.576, 0.587], "by_temperature_w_per_m_k": {"100 K": 0.31, "150 K": 0.413, "200 K": 0.486, "250 K": 0.541, "300 K": 0.583, "400 K": 0.64, "500 K": 0.674, "600 K": 0.695}}, "dielectric_response": {"method": "Perturbation theory in r²SCAN+rVV10 by our DFT code, on a shifted 2×2×2 mesh, with the ions' part from the harmonic modes at Γ. One soft mode can dominate that part in a cell.", "known_error": "These weren't themselves checked against measurements. In 356 oxide cells both constants were a median 2% above those of a method in VASP, whose static constant erred by about 25% against measured oxides. That one was 1.6 to 1.8 times too high for five of nine films with much La or Zr, and only 0.4 to 0.6 of the four highest measured constants, those of Nb₂O₅, SrTa₂O₆, LaLuO₃ and a bismuth borate.", "electronic_dielectric_constant": 3.71, "static_dielectric_constant": 13.8, "mean_born_charges_e": {"Ge": 3.89, "O": -2.27, "Ta": 6.0}}, "run_times": ["r²SCAN+rVV10 relaxation, perturbation theory with a field and Allen–Feldman sums in our DFT code (100 atoms): 628 s on 16 vCPUs (AMD EPYC)."]}